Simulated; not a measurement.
{"formula": "TbAl3(BO3)4", "space_group": "R32", "property": "effective masses", "method": {"name": "r²SCAN without spin–orbit coupling or phonons, as the bare bands' conductivity masses, averaged over each edge's carriers at 300 K", "program": "Our DFT code and BoltzTraP2 26.3.1"}, "notes": ["A carrier's mass is the harmonic mean over directions.", "The distance to the next band is the least at one k-point, among the states within 0.1 eV of the edge.", "A density-of-states mass gives the effective density of states at 300 K, and can lie under the conductivity mass where a band isn't parabolic.", "Real 4f levels, which are left out, can lie within the gap, and then take the place of a band edge.", "Values are capped at 50 mₑ. A heavier mass is only rough, and the interpolation's noise can make it far too light.", "Coordinates of k are in the reciprocal axes of the conventional cell.", "The remaining notes are on the crystal's structure and ground state.", "Tb is calculated as trivalent, with its 4f electrons held in the core, so their moment and levels are left out. Its PAW file is pslibrary's, regenerated with an added f projector that was set by agreement with VASP.", "Tb's filled 4f level can really lie above the anions' bands, and narrow the gap greatly.", "The gap in r²SCAN is usually too narrow, unless a real 4f level lies inside it."], "caution": "Some of these results are doubtful; see the notes after them.", "values": {"electron_mass_mₑ": 3.0, "electron_masses_by_direction_mₑ": {"in the ab plane": 6.9, "along c": 1.4}, "electron_density_of_states_mass_mₑ": 5.6, "effective_density_of_conduction_states_at_300_K_per_cm3": 3.3e+20, "conduction_bottom_at": "near k = (0.03, 0, 0.56)", "distance_to_the_next_conduction_band_eV": 0.47, "hole_mass_mₑ": 36, "hole_masses_by_direction_mₑ": {"in the ab plane": 27, "along c": "over 50"}, "hole_density_of_states_mass_mₑ": 26, "effective_density_of_valence_states_at_300_K_per_cm3": 3.3e+21, "valence_top_at": "zone-boundary point k = (0, 1, 0.5)", "distance_to_the_next_valence_band_eV": 0.04}, "structure": {"cell": {"a": 9.291, "c": 7.231}, "sites": [["Tb", "3a", 0, 0, 0], ["Al", "9d", 0.5558, 0, 0], ["B", "3b", 0, 0, 0.5], ["B", "9e", 0.4428, 0, 0.5], ["O", "9e", 0.5912, 0, 0.5], ["O", "9e", 0.8512, 0, 0.5], ["O", "18f", 0.0332, 0.2175, 0.1885]], "relaxed_in": "r²SCAN", "starting_structure": "a measured one from the Crystallography Open Database"}, "ground_state": {"method": "r²SCAN", "program": "our DFT code", "energy_above_hull_meV_per_atom": 0, "magnetic_order_without_4f_moments": "none"}, "notes_on_the_results": {"notes": ["Holes, whose edge lies at the zone-boundary point k = (0, 1, 0.5): 27.1 mₑ in the ab plane and 96 along c, with a harmonic mean of 35.7. Their density-of-states mass, with all bands and valleys, is 25.7 mₑ. At the edge's own wavevector, the next band lies 0.42 eV lower. Among the states within 0.1 eV of the edge, that vertical distance falls to about 0.04 eV.", "HSE06 puts the valence top at zone-boundary point k = (0.5, 0.5, 0), so the holes' masses may differ from these."], "on_the_method": {"known_error": "We have no test on bands as narrow as its electrons' and holes', whose masses depend strongly on the functional, and whose real carriers often hop as small polarons."}}, "run_times": {"this_property": ["Our DFT code, r²SCAN single point with band energies, 3 runs (20 atoms, 4×4×4 k-mesh): from 11 s (bands at 1 k-point) to 18 s (bands at 44 k-points) on 4 vCPUs (AMD EPYC), summing to 42 s.", "Our DFT code, r²SCAN single point with band energies, 3 runs (20 atoms, 4×4×4 k-mesh): from 17 s (bands at 204 k-points) to 23 s (bands at 320 k-points) on 16 vCPUs (AMD EPYC), summing to 62 s.", "BoltzTraP2, band interpolation and Boltzmann transport (20 atoms, 5 bands, 227 irreducible k-points): 6 s on 4 vCPUs (Intel Xeon).", "Together these used 20 vCPU-minutes."]}}